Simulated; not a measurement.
{"formula": "Sc2Cu2Ag", "space_group": "P4/mbm", "property": "orbital make-up of the electronic states", "method": {"name": "r²SCAN, with Löwdin's projections of the states", "program": "our DFT code", "known_error": "In our tests on 61 crystals, our DFT code and VASP agreed within 0.05 eV on a centre and 1 point on a share nine times in ten, but another choice of orbitals often changes a share by 10 to 60% of itself, and typically moves a centre by 0.1 eV, or by 0.3 for an early metal's d and 0.7 for a metal's p."}, "notes": ["Our DFT code projects the states on free atoms' orbitals, made orthogonal by Löwdin's method, and our own script averages over energy, so counts and shares are approximate.", "A shell's centre is the mean energy of the middle 80% of its filled states, over all its element's atoms, and its marks are the means around their 10% and 90% points. Its count includes its share of the bonds, so a formally empty shell has one too.", "Energies are from the Fermi level, and states are counted down to −12 eV, or −17 for Sc 3d. A shell may have gaps between its marks, so its centre is a mean and needn't be a level. Weight in a distant band can pull a mark far out, and the centre too.", "Densities of states are of both spins, and are converged to about 5%, except beside narrow peaks and in dips. Those at the Fermi level are averaged over about 0.1 eV, so beside a steep edge they take in its tail.", "The rest of the states lies in shells that aren't named, such as most elements' outer s, or in no orbital, as between the atoms. Most metals' empty p shells aren't projected on, so their neighbours' counts and shares take in part of that weight.", "The d shell of Sc is wide enough to take in part of the neighbours' states, so its weight in the filled states and at the Fermi level can be too high."], "structure": {"cell": {"a": 7.139, "c": 3.371}, "sites": [["Sc", "4g", 0.1715, 0.6715, 0], ["Cu", "4h", 0.3763, 0.8763, 0.5], ["Ag", "2b", 0, 0, 0.5]], "relaxed_in": "r²SCAN", "starting_structure": "a calculated one from the Alexandria database"}, "values": {"filled_shells": {"Sc 3d": {"electrons_per_atom": 1.9, "centre_eV": -1.91, "lower_mark_eV": -4.8, "upper_mark_eV": -0.2}, "Cu 3d": {"electrons_per_atom": 9.7, "centre_eV": -3.53, "lower_mark_eV": -4.3, "upper_mark_eV": -2.9}, "Ag 4d": {"electrons_per_atom": 9.8, "centre_eV": -5.06, "lower_mark_eV": -5.5, "upper_mark_eV": -3.8}}, "states_at_the_fermi_level_per_eV_per_atom": 0.75, "mean_states_per_eV_per_atom_in_ranges_from_the_fermi_level": {"−1.5 to 0 eV": 0.49, "−0.3 to 0 eV": 0.78, "0 to 0.3 eV": 0.81, "0 to 1.5 eV": 0.78}, "shares_at_the_fermi_level_percent": {"Sc 3d": 62, "Cu 3d": 4, "Ag 4d": 1, "the rest": 33}, "states_at_the_fermi_level_per_eV_per_atom_of_its_element": {"Sc 3d": 1.16, "Cu 3d": 0.077, "Ag 4d": 0.04}}, "ground_state": {"method": "r²SCAN", "program": "our DFT code", "energy_above_hull_meV_per_atom": 32, "magnetic_order": "none"}, "notes_on_the_results": {"notes": ["Within 1.5 eV of the Fermi level the density of states, per eV and atom and averaged over about 0.1 eV, is highest (1.08) at +1.05 eV. Within 1.5 eV of the Fermi level it is lowest (0.31) at −1.35 eV."]}, "run_times": {"this_property": ["Our DFT code, r²SCAN single point with density of states (10 atoms, 275 k-points, 1,539-point k-mesh for the density of states): 17 s on 16 vCPUs (AMD EPYC)."]}}